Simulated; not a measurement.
{"formula": "NaVSi2O6", "space_group": "C2/c", "property": "the elastic constants, and the bulk, shear and Young's moduli", "method": {"name": "small strains, starting from the crystal as relaxed in vdW-DF3-opt2", "program": "VASP 6.6.1", "run_in": "vdW-DF3-opt2", "as_run": ["VASP strained the relaxed crystal, in vdW-DF3-opt2."], "in_general": "The cell is strained slightly along each independent direction, its atoms are relaxed, and the elastic constants are read from the stresses, in the ground state's own method and magnetic order. The moduli are Hill's means for a dense polycrystal at 0 K. They say how a perfect crystal gives at first, and nothing of when it yields or breaks. Our DFT code, VASP or ABINIT gives the forces and stresses, and our own scripts fit the constants to them. Outside our DFT code they also relax the atoms, and they correct VASP's stress for its cutoff.", "caveats": ["The ground state's runs didn't search the filling of the open d or f shell, so a state of lower energy, perhaps with a gap, may have been missed."]}, "notes": ["VASP strained the relaxed crystal, in vdW-DF3-opt2."], "structure": {"cell": {"a": 9.734, "b": 8.721, "c": 5.262, "beta": 106.81}, "sites": [["Na", "4e", 0, 0.1968, 0.25], ["V", "4e", 0, 0.5901, 0.25], ["Si", "8f", 0.2075, 0.0932, 0.7656], ["O", "8f", 0.1163, 0.4168, 0.1398], ["O", "8f", 0.1385, 0.2608, 0.691], ["O", "8f", 0.1458, 0.0127, 0.9945]], "relaxed_in": "vdW-DF3-opt2", "starting_structure": "a measured one from the Crystallography Open Database"}, "values": {"bulk_modulus_in_GPa": null, "shear_modulus_in_GPa": null, "Young's_modulus_in_GPa": null}, "notes_on_the_results": {"notes": ["Stiffness: no result. A strained cell's calculation didn't finish."]}, "run_times": {"this_calculation": ["The learned potential PET-OMat, finite-difference Hessian to precondition DFT's relaxation, 7 runs (20 atoms): 13 to 17 s each on 4 vCPUs (AMD EPYC), summing to 1.7 min.", "VASP, vdW-DF3-opt2 relaxation in a fixed cell for the elastic constants, 6 runs (20 atoms, 891 k-points, spin-polarised): from 56 min (4 steps) to 3.9 h (6 steps) on 32 vCPUs, summing to 13 h.", "VASP, vdW-DF3-opt2 relaxation in a fixed cell for the elastic constants, unfinished (20 atoms, 891 k-points, spin-polarised): 5.0 h on 32 vCPUs (AMD EPYC).", "Together these used 571 vCPU-hours."]}}